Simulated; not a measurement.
{"formula": "NaPaI4", "space_group": "C2/m", "property": "refractive index and optical absorption", "method": {"name": "r²SCAN+rVV10 by independent particles, moved to HSE06's gap, without excitons, local fields, phonons or spin–orbit coupling", "program": "dft", "known_error": "We have no test on magnets, and in our tests on 54 other crystals with direct gaps over 1.2 eV, it missed the refractive index measured below the gap by 3% on average."}, "notes": ["In a magnet one shift for all transitions is crude, and those within an ion's own shell, which colour many such crystals, are missing. Local fields would lower the index and the absorption most for light polarised perpendicular to its layers. In our tests on four layered semiconductors, that index less the one within the layers was 0.2 to 0.6 too high, so a large birefringence may be half the real one, and a small one many times too small or of the wrong sign. With Pa, spin–orbit coupling could lower the edge by anything from almost nothing to about 1.2 eV, and no value from this spectrum is corrected for that. If p, d or f levels of Pa and I form a band edge, spin–orbit coupling mixes them, which can brighten a weak or forbidden transition, though not one that parity forbids, and can shrink the spread between polarisations. r²SCAN+rVV10 misplaces the f levels of Pa, so the transitions from or to them are unreliable.", "Spin–orbit coupling, which is left out, splits a partly filled f shell, and may change the gap and this spectrum markedly.", "The onsets share the error of HSE06's gap. We have no test on such magnets, and in our tests on four magnetic dioxides of actinides HSE06 missed the measured gap by 0.3 eV on average.", "Coordinates of k are in the reciprocal axes of the conventional cell.", "The remaining notes are on the crystal's structure and ground state.", "Few compounds of Pa have been made, so a missing competing phase is likelier than usual.", "A partly filled 5f shell has several states in r²SCAN, and a calculation can end in one that is up to 0.1 eV per atom above the lowest, with another gap and another ranking of the magnetic orders.", "r²SCAN puts the filled 5f levels of protactinium too high and the empty ones too low, so the real gap may be much wider than r²SCAN's, as it was by 1.5 to 2 eV in our tests of three dioxides.", "With spin–orbit coupling a gap in r²SCAN+rVV10 is usually too narrow, so it needn't be nearer the real one than the gap without.", "r²SCAN+rVV10 can choose the wrong magnetic order, or give one to a crystal that really has none."], "caution": "The crystal's structure or ground state is in some doubt; see the notes after the results.", "structure": {"cell": {"a": 16.019, "b": 4.229, "c": 7.879, "beta": 117.39}, "sites": [["Na", "2a", 0, 0, 0], ["Pa", "2d", 0, 0.5, 0.5], ["I", "4i", 0.1342, 0, 0.7946], ["I", "4i", 0.3735, 0, 0.6991]], "relaxed_in": "r²SCAN+rVV10", "starting_structure": "a calculated one from the Alexandria database"}, "values": {"refractive_index_at_long_wavelengths": 2.32, "electronic_permittivity": 5.47, "refractive_index_at_589_nm": 2.47, "refractive_index_at_589_nm_by_polarisation": {"at 31° from c": 2.21, "at 58° from a": 2.28, "along b": 2.93}, "birefringence_at_long_wavelengths": 0.569, "birefringence_at_589_nm": 0.716, "abbe_number": null, "onset_of_direct_absorption_at_1_per_μm_eV": 1.09, "onset_above_band_gap_eV": 0.1, "onset_of_direct_absorption_at_10_per_μm_eV": 1.38, "direct_absorption_at_589_nm_per_μm": 4.9, "efficiency_of_an_ideal_solar_cell_0.5_μm_thick_by_direct_absorption_percent": 25.4}, "ground_state": {"method": "r²SCAN+rVV10", "program": "dft", "energy_above_hull_meV_per_atom": 48, "magnetic_order": "ferromagnetic", "kind_of_order_is_decided_in_this_method": false}, "notes_on_the_results": {"notes": ["Every transition is moved up by 0.32 eV, which makes the least direct gap 1.00 eV, as in HSE06. That is also its band gap, to within 0.02 eV.", "The transition across r²SCAN+rVV10's least direct gap, at a point near k = (0.99, 0.48, −0.5), is weak: its Kane energy 2|p|²/m is 0.01 eV, as a mean over polarisations. The first transition at that point whose mean Kane energy is 1 eV or more lies 3.00 eV higher.", "Some polarisation reaches 1 per μm at 1.07 eV, and at 1.42 eV all of them do, a spread of 0.35 eV. The first polarisation lies along b and the last at 26° from a, 90° apart.", "Up to 8 eV, the mean ε₂, smoothed by 0.1 eV, has peaks of 5.4 at 1.5 eV, 1.8 at 2.2 eV, 5.4 at 5.0 eV and 7.8 at 7.4 eV.", "Light of 589 nm lies above the direct gap, so the index there is the real part of a complex one, which we haven't tested and which can change fast with the wavelength. The mean index doesn't rise from 656 nm to 486, where it is 1.99 and 1.90, so it has no Abbe number.", "The mean indices, the absorption, its onsets and the efficiency are from n and k averaged over the three principal polarisations, whose permittivities are the eigenvalues of the complex tensor. The electronic permittivity is the mean of those eigenvalues in the static limit, and so needn't be the mean index squared. At 589 nm the three polarisations have indices of 2.21, 2.28 and 2.93, and coefficients 4πk/λ of 1.2, 0.32 and 13 per μm. The onsets that are given for single polarisations are for linear ones, which needn't be these. Where the polarisations differ much, a real film or powder can be far from their mean, depending on its grains' size and orientation.", "Sunlight (AM1.5G) offers 49.1 mA/cm² above the band gap of 0.98 eV, of which a film 500 nm thick on a mirror, with no reflection at its front, absorbs 39.9. With only the radiative loss of a perfect absorber with that gap, a film's efficiency would be 25.4%.", "The remaining notes are on the crystal's structure and ground state.", "The ground state's moments on protactinium are the spins alone, without the orbital moments that spin–orbit coupling brings. The real moments on protactinium, and their order, may be quite different, or they may vanish.", "The magnetic order is undecided, since the lowest states are too close to rank with confidence."]}, "run_times": {"this_property": ["HSE06 single point with band energies, 2 runs (6 atoms, 36 k-points, bands at 7 k-points, spin-polarised): 4.0 to 4.9 min each on 16 vCPUs (Intel Xeon).", "PBEsol+U single point, 2 runs (6 atoms, 12 k-points, spin-polarised): 14 to 17 s each on 4 vCPUs (Intel Xeon).", "PBEsol+U search for the lowest filling of the orbitals (6 atoms, 12 k-points, spin-polarised, light settings): 14 s on 4 vCPUs (Intel Xeon).", "r²SCAN+rVV10 single point with independent-particle optics, 2 runs (6 atoms, 240 k-points, spin-polarised): 73 s (1 k-point for the optics, 24 empty bands) and 6.8 min (53 empty bands, k·p interpolation between the k-points) on 16 vCPUs (Intel Xeon).", "Together these used 4.6 vCPU-hours."]}}